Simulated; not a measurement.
{"formula": "SrScPO", "space_group": "Pmc2_1", "property": "spontaneous polarisation and its reversal", "method": {"name": "r²SCAN, by the Berry phase along a path from a relaxed non-polar structure, at 0 K", "program": "The DFT code, with our own scripts for that structure, the path, the branch and the barrier", "known_error": "In our tests on 22 ferroelectric phases, the polarisation at 0 K was typically 28% from the one measured at finite temperature and usually too high, by half or more in all five with barriers under 5 meV per atom. At worst it was 6.6 times the measured one in SrBi₂Ta₂O₉ and 3.5 times in Sn₂P₂S₆, or 1.9 and 2.3 times other published values, which we took up only after seeing those misses. No measurement tests the barrier or the field."}, "notes": ["The polarisation is the change from the reference, a non-polar structure halfway to the reversed crystal, on the one branch that the Berry phase follows over 6 points of a path from there to the crystal, which are interpolated and not relaxed. It is the charge that this route carries, and one that moves other atoms, or turns whole molecules, can give another size or the opposite sign.", "The reference was relaxed with its symmetry held, and is given with its own axes, origin and order of sites.", "The shifts of the crystal's sites run from the reference to the crystal, and are measured from the mean of the O atoms.", "The reference is the top of the path. Another route could be easier.", "The ideal field comes from the path's steepest slope of the energy against the polarisation, with the whole crystal turning over at once. Real crystals switch at far lower fields, by moving the walls between domains, if they don't break down first.", "The search went on to far references, which take a large shear, or a shift of over 1.2 Å for some atom or 0.56 Å as a root mean square.", "References were sought only in the crystal's primitive cell. An antipolar order that needs a larger cell wasn't tried, and could lie far lower, even below the crystal.", "The remaining notes are on the crystal's structure and ground state.", "The gap in r²SCAN is typically 20 to 30% too narrow, by our tests."], "values": {"spontaneous_polarisation_μC_per_cm2": 42.7, "switching_barrier_upper_bound_meV_per_atom": 212, "polar_well_depth_upper_bound_meV_per_atom": 212, "ideal_switching_field_upper_bound_MV_per_cm": 54.2, "its_components_along_the_axes_μC_per_cm2": {"c": -42.7}, "quanta_between_branches_μC_per_cm2": {"c": 51.6}, "shifts_along_the_polarisation_Å": {"Sr": 0.48, "Sc": 1.03, "P": 0.44, "O": 0.0}, "reference_band_gap_eV": 1.08, "reference_energy_above_the_crystal_meV_per_atom": 212, "reference_structure": {"space_group": "Pmma", "cell": {"a": 5.905, "b": 4.719, "c": 6.805}, "sites": [["Sr", "2e", 0.25, 0, 0.2335], ["Sc", "2f", 0.25, 0.5, 0.6436], ["P", "2e", 0.25, 0, 0.7735], ["O", "2f", 0.25, 0.5, 0.3673]]}}, "structure": {"cell": {"a": 4.506, "b": 6.892, "c": 6.12}, "sites": [["Sr", "2a", 0, 0.2145, 0], ["Sc", "2b", 0.5, 0.3797, 0.4102], ["P", "2a", 0, 0.231, 0.5066], ["O", "2b", 0.5, 0.3726, 0.0792]], "relaxed_in": "r²SCAN", "starting_structure": "a calculated one from the Open Quantum Materials Database"}, "ground_state": {"method": "r²SCAN", "program": "dft", "energy_above_hull_meV_per_atom": 105, "magnetic_order": "none"}, "notes_on_the_results": {"notes": ["The path has a gap at every point that was calculated.", "A far one, in space group P4/mmm, lies 665 meV per atom above the crystal. It gives no polarisation, since it has no gap, or one under 0.15 eV, in r²SCAN (whose gaps are usually too narrow).", "A far one, in space group P2/m, lies 1068 meV per atom above the crystal. It gives no polarisation, since it has no gap, or one under 0.15 eV, in r²SCAN (whose gaps are usually too narrow)."]}, "run_times": {"this_property": ["r²SCAN relaxation, 3 runs (8 atoms, 48 k-points): from 16 s to 22 s (both of those: 8 steps) on 4 vCPUs, summing to 56 s.", "r²SCAN relaxation, 3 runs (8 atoms): from 10 s (240 k-points, 5 steps) to 20 s (420 k-points, 5 steps) on 16 vCPUs (Intel Xeon), summing to 42 s.", "r²SCAN single point, 2 runs (8 atoms): 9 s (504 k-points) and 15 s (200 k-points) on 4 vCPUs (Intel Xeon).", "r²SCAN single point (8 atoms, 420 k-points): 13 s on 16 vCPUs (Intel Xeon).", "r²SCAN single point with band energies, 2 runs (8 atoms, 48 k-points): 8 s (bands at 11 k-points) and 25 s (bands at 88 k-points) on 4 vCPUs (Intel Xeon).", "r²SCAN single point with Berry-phase polarisation, 6 runs (8 atoms, 560 k-points): 29 to 46 s each on 4 vCPUs (Intel Xeon), summing to 4.2 min.", "The learned potential PET-OMat, screening of polarisation-switching paths (8 atoms, 2 paths): 15 s on 4 vCPUs (AMD EPYC).", "Together these used 40 vCPU-minutes."]}}